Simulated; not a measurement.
{"formula": "Li2SO4·H2O", "space_group": "P2_1", "property": "lattice thermal conductivity", "of": {"temperature_K": 300}, "method": {"name": "the phonons' Boltzmann equation with three-phonon, four-phonon and isotope scattering, and wave-like tunnelling between branches, on forces from r²SCAN", "program": "The DFT code, phono3py 4.13 and FourPhonon 1.3, with our own scripts for the force constants", "known_error": "In our tests near 300 K, some in PBEsol, crystals that were too anharmonic for this method or had imaginary modes came out at 0.3 to 4 times the measured value."}, "notes": ["An element's sites are numbered in the order in which the structure lists them.", "Wavevectors q are in the reciprocal axes of the conventional cell.", "The remaining notes are on the crystal's structure and ground state.", "The gap in r²SCAN is typically 20 to 30% too narrow, by our tests."], "caution": "Some of these results are doubtful; see the notes after them.", "values": {"conductivity_W_per_m_K": null}, "structure": {"cell": {"a": 5.457, "b": 4.822, "c": 8.134, "beta": 107.04}, "sites": [["Li", "2a", 0.0593, 0, 0.3953], ["Li", "2a", 0.1958, 0.51, 0.0067], ["H", "2a", 0.4714, 0.8897, 0.3152], ["H", "2a", 0.4926, 0.633, 0.5489], ["S", "2a", 0.2088, 0.0125, 0.7918], ["O", "2a", 0.0649, 0.1243, 0.6209], ["O", "2a", 0.1025, 0.1336, 0.9241], ["O", "2a", 0.1759, 0.707, 0.7899], ["O", "2a", 0.4136, 0.9631, 0.4088], ["O", "2a", 0.481, 0.0868, 0.8289]], "relaxed_in": "r²SCAN", "starting_structure": "a measured one from the Crystallography Open Database"}, "ground_state": {"method": "r²SCAN", "program": "dft", "energy_above_hull_meV_per_atom": 0, "magnetic_order": "none"}, "notes_on_the_results": {"notes": ["The conductivity isn't settled, since the calculation gives its phonons a mean width of 19.4% of their frequencies, counting none as over 100%, which is too wide for the method, whose limit is 8%. That width may be the method's error, since the crystal has stiff bonds, with phonons up to 3658 cm⁻¹, and where such bonds swing, as in a molecular ion, this method can overstate four-phonon scattering. Without four-phonon scattering, whose calculated rates are unsure once they are so high, the mean width would be 3.4%. The fitted force constants give no imaginary phonon.", "The solution itself came to 1.73 W/(m K), as a mean over directions. That and the figures below may be far off, and count as no values. In our tests, crystals that were too anharmonic mostly came out at 0.4 to 0.9 times their measured conductivities, but CuI at 4 times. The force constants were fitted to the forces in 142 randomly displaced supercells, with Born charges found by perturbation theory with r²SCAN.", "By direction, the solution came to 1.50 W/(m K) along a, 1.92 along b and 1.78 along c.", "The heat capacity is 2.38 MJ/(m³ K). In displacements as large as classical thermal motion's, the cubic forces are 18% of the harmonic ones. The strongest bonds set that figure, which says little of a loosely held atom. Over all the modes, most of which carry little heat, the phonons' widths are on average 19.4% of their frequencies, and would be 3.4% without four-phonon scattering. Four-phonon collisions make 48% of the scattering of those that carry the heat.", "Half of the heat is carried by phonons below 46 cm⁻¹, and nine tenths below 131, in a spectrum that reaches 3658 and whose widest gap runs from 1598 to 3515. Half is carried by free paths of over 13 nm, in modes that hold 0.39% of the heat capacity. Half is carried by phonons that are faster than 2.9 km/s, and half by those that live longer than 3.6 ps. These medians follow whichever modes still carry the heat, so more scattering can raise them.", "By frequency, 57% of the heat is carried below 50 cm⁻¹, and from there, in steps of 25 cm⁻¹, the shares are 23, 6, 4, 3, 2, 1 and 1%, with 5% above 225. By branch, counted from the lowest at each wavevector, the first 6 carry 29, 38, 17, 1, 2 and 1%, and the other 54 together 12%.", "These are the 8 modes with the largest shares of the heat on this mesh of 315 wavevectors, each with its number of equivalent wavevectors, its frequency, speed and lifetime, and their joint share: branch 2 at q = (0, 0, 1/5), ×2, 34 cm⁻¹, 3.8 km/s, 14 ps, 5.8%; branch 2 at q = (1/7, 0, 0), ×2, 29 cm⁻¹, 3.1 km/s, 18 ps, 5.6%; branch 3 at q = (1/7, 0, 0), ×2, 46 cm⁻¹, 4.7 km/s, 6.6 ps, 4.5%; branch 1 at q = (1/7, 0, −1/5), ×2, 29 cm⁻¹, 2.8 km/s, 14 ps, 3.3%; branch 2 at q = (0, 1/9, 0), ×2, 29 cm⁻¹, 3.7 km/s, 9.2 ps, 3.2%; branch 1 at q = (1/7, 1/9, −1/5), ×4, 38 cm⁻¹, 3.1 km/s, 6.0 ps, 2.9%; branch 2 at q = (0, 1/9, 1/5), ×4, 36 cm⁻¹, 3.1 km/s, 6.1 ps, 2.8%; branch 2 at q = (1/7, 0, 1/5), ×2, 47 cm⁻¹, 3.3 km/s, 11 ps, 2.8%. The modes nearest Γ also stand for the longer waves that the mesh misses, so their shares, and those of the lowest frequencies, depend on the mesh. The four-phonon rates are sampled at random, so the lifetime and share of a mode that is scattered mostly that way can be far off.", "It would be 62% higher without four-phonon scattering, the same with one isotope of each element, and the same by relaxation times, which treat every collision as resisting the flow. Tunnelling between modes gives 54% of it, or 0.93 W/(m K), which is left out of the shares of the heat above. Our own correction for the longest sound waves, which phono3py's mesh samples poorly, gives 10% of the conductivity. In grains of 100 nm, whose walls scatter every phonon, it is 1.59 W/(m K), or 92% as much. That includes 0.93 W/(m K) of tunnelling, which was calculated again with the walls' scattering added to the modes' widths. Of the heat in those grains, tunnelling aside, half is carried below 49 cm⁻¹ and nine tenths below 148, and the lowest three branches carry 80%. With tunnelling, the conductivity within such a grain is 1.35 W/(m K) along a, 1.83 along b and 1.61 along c. Tunnelling isn't calculated again for the mean values without four-phonon scattering and with one isotope of each element, but is held at 0.93 W/(m K).", "By the fitted force constants, the lowest optical mode at Γ is 74 cm⁻¹, with 84% of its kinetic energy on O (46% on O4 and 16% on O2); and the lowest mode of the waves that double the cell, at q = (0, 0, 1/2), is 49 cm⁻¹, moving the atoms mostly along a, with 63% of its kinetic energy on O (24% on O2 and 19% on O5) and 28% on S. A mode can be low because its atoms are heavy, so these shares needn't show which atom is held most loosely.", "At 300 K its phonons are strongly damped. Heat then also shifts their frequencies, which is left out, and can change the value by a third or more. The widths and the four-phonon share may be too high, and the conductivity too low, since the crystal has stiff bonds, with phonons up to 3658 cm⁻¹, and where such bonds swing, as in a molecular ion, this method can overstate four-phonon scattering. Hydrogen's zero-point motion is large, and its effect on the force constants is left out. In our test, r²SCAN gave LiH 1.5 times its measured conductivity, and NaH 3 times a pressed pellet's.", "A separate calculation of its harmonic spectrum, by frozen waves, found no imaginary mode at its own wavevectors."]}, "run_times": {"this_property": ["Drawing of randomly displaced supercells: 5 s on 4 vCPUs (AMD EPYC).", "r²SCAN single point, 132 runs: from 4 s (80 atoms, 2×2×2 k-mesh) to 15 s (100 atoms, 6 k-points) on 16 vCPUs (AMD EPYC), summing to 18 min.", "r²SCAN single point, 14 runs: from 7 s to 14 s (both of those: 60 atoms, 6 k-points) on 4 vCPUs (AMD EPYC), summing to 2.4 min.", "r²SCAN DFPT permittivity and Born charges with their ground state (20 atoms, 48 k-points, further k-points of its own for the field's response): 13 s on 16 vCPUs (AMD EPYC).", "phono3py and FourPhonon, phonon Boltzmann transport with three-phonon scattering and randomly sampled four-phonon processes, after a fit of force constants to given forces (20 atoms, 315 three-phonon q-points): 12 min on 16 vCPUs (AMD EPYC).", "Together these used 8.1 vCPU-hours."]}}